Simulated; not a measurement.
{"material": "amorphous Co₆₅Ni₂₀P₁₅", "nominal_atomic_percent": {"Co": 65.0, "Ni": 20.0, "P": 15.0}, "how_its_cells_were_made": "The learned potential PET-OMat-S 1.0 cooled 4 melts of about 100 atoms (starting temperature 1600 to 1800 K) at 18 to 19 K/ps, with its pressure corrected to DFT's, to 45% of their starting temperature, and then to 300 K in a few ps. VASP, in r²SCAN at one k-point, with collinear spin from a ferromagnetic start, then relaxed each glass's atoms and volume at 0 K. So fast a quench leaves more disorder than a real glass has, and the composition may really crystallise or unmix.", "cell": "Number 2 of 4. One cell's values scatter about the glass's.", "atoms_in_the_cell": {"Co": 65, "Ni": 20, "P": 15}, "structure": {"method": "A learned potential's quench, relaxed in r²SCAN by VASP.", "cubic_cell_side_angstrom": 10.29, "positions_angstrom": {"Co": [[5.2, 9.96, 2.43], [5.22, 2.73, 6.19], [1.08, 2.86, 3.52], [5.15, 6.39, 9.34], [5.7, 4.39, 2.36], [8.0, 6.93, 6.9], [3.85, 8.58, 4.21], [5.13, 4.9, 7.23], [6.51, 6.02, 4.01], [5.38, 2.47, 0.96], [3.47, 1.42, 2.24], [8.54, 5.7, 2.46], [9.93, 3.75, 1.44], [7.25, 2.35, 7.43], [2.23, 7.13, 1.93], [7.15, 5.06, 8.35], [2.72, 9.43, 2.11], [10.25, 7.47, 2.82], [0.95, 0.2, 6.66], [4.06, 5.38, 0.79], [0.55, 8.76, 0.55], [9.29, 1.3, 0.63], [6.6, 8.95, 0.72], [4.5, 9.06, 6.64], [1.97, 0.65, 0.31], [1.09, 5.25, 2.79], [7.09, 0.83, 1.59], [4.42, 7.86, 1.0], [7.3, 7.4, 9.28], [4.57, 6.63, 5.51], [8.94, 1.77, 3.14], [0.64, 2.62, 9.76], [4.91, 4.39, 4.59], [1.26, 8.43, 8.44], [2.35, 6.83, 9.89], [2.21, 8.59, 6.22], [3.43, 0.83, 6.26], [8.93, 9.67, 1.99], [3.45, 7.04, 7.64], [7.45, 3.83, 3.77], [1.63, 2.61, 6.01], [7.62, 3.16, 1.46], [1.18, 6.45, 7.2], [0.69, 0.55, 2.3], [1.85, 4.59, 0.41], [4.18, 6.25, 3.07], [3.3, 3.8, 2.31], [9.51, 8.88, 7.45], [0.28, 0.25, 9.03], [3.45, 2.52, 4.49], [5.49, 3.14, 8.93], [2.08, 0.37, 4.28], [5.12, 0.89, 7.98], [9.66, 6.96, 8.89], [8.61, 7.61, 1.0], [2.98, 4.91, 6.37], [6.41, 6.54, 1.4], [3.3, 4.94, 8.84], [9.29, 4.89, 7.27], [0.22, 6.24, 0.76], [8.37, 3.11, 9.42], [3.33, 2.68, 10.14], [0.69, 4.83, 5.41], [6.29, 8.27, 5.27], [1.3, 4.13, 7.88]], "Ni": [[5.95, 0.47, 5.71], [5.78, 2.0, 3.43], [9.21, 3.06, 5.45], [7.39, 10.23, 3.83], [6.82, 0.98, 9.58], [8.61, 9.4, 9.76], [2.94, 10.17, 8.39], [4.52, 0.32, 0.2], [9.88, 2.28, 7.58], [8.27, 5.36, 0.15], [7.98, 7.88, 3.46], [10.24, 7.48, 5.45], [7.08, 4.44, 6.04], [3.48, 2.86, 7.68], [2.2, 6.65, 4.68], [7.05, 9.37, 7.51], [9.96, 9.62, 4.24], [5.07, 8.79, 9.0], [8.75, 5.73, 4.9], [8.63, 0.62, 6.0]], "P": [[9.61, 4.17, 3.6], [4.32, 0.48, 4.24], [0.18, 1.34, 4.87], [6.22, 4.59, 0.15], [8.38, 8.73, 5.52], [1.75, 1.71, 8.11], [2.89, 8.96, 10.19], [5.72, 7.95, 3.07], [7.22, 2.16, 5.13], [5.85, 7.32, 7.38], [1.58, 8.55, 3.85], [1.57, 2.5, 1.44], [2.62, 4.55, 4.24], [8.53, 0.68, 8.25], [10.08, 4.65, 9.43]]}}, "density": {"method": "The volume that VASP's r²SCAN gave after the learned potential's quench.", "known_error": "Against 31 measured amorphous metals it was 3% high on average, and its root-mean-square error in a change was 9%.", "g_per_cm3": 8.33}}